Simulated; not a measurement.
{"formula": "InSbSe", "space_group": "Cm", "property": "self-trapping of a carrier as a small polaron", "of": {"carrier": "electron"}, "method": {"name": "r²SCAN+rVV10 supercell at one k-point, searched from several distortions in PBEsol, with the carrier's self-interaction avoided by taking its energy from an orbital of the distorted, neutral cell and its forces from a run with a twentieth of it, and corrected for the cell's size", "program": "VASP 6.6.1, with our DFT code for the permittivities, and pydefect 0.10.1 for the correction", "known_error": "In 34 cases in oxides and halides, of which only three were free holes, it agreed with measurement on whether a carrier traps itself."}, "notes": ["A starting distortion around a single atom was calculated for In, and for no other element.", "Only a few of the crystal's bonds and sites were distorted, so a trap elsewhere isn't ruled out.", "The values leave out spin–orbit coupling.", "The remaining notes are on the crystal's structure and ground state.", "The gap in r²SCAN+rVV10 is typically 20 to 30% too narrow, by our tests."], "structure": {"cell": {"a": 15.952, "b": 4.063, "c": 6.801, "beta": 114.14}, "sites": [["In", "2a", 0, 0, 0], ["In", "2a", 0.4903, 0, 0.4518], ["Sb", "2a", 0.1882, 0, 0.2714], ["Sb", "2a", 0.6816, 0, 0.5589], ["Se", "2a", 0.4206, 0, 0.7426], ["Se", "2a", 0.8943, 0, 0.2162]], "relaxed_in": "r²SCAN+rVV10", "starting_structure": "a calculated one from the Alexandria database"}, "values": {"trapping_energy_eV": 0.0}, "ground_state": {"method": "r²SCAN+rVV10", "program": "our DFT code", "energy_above_hull_meV_per_atom": 29, "magnetic_order": "none"}, "notes_on_the_results": {"notes": ["The supercell has 48 atoms, and its images lie 10.6 Å apart. In that cell, at one mean-value k-point, away from Γ, VASP relaxed five starting distortions with PBEsol, and then with r²SCAN+rVV10 the lowest that stayed localised and the likeliest that didn't. In r²SCAN+rVV10, at that k-point, the undistorted cell's lowest empty orbital is 72% on Sb, 15% on Se and 13% on In, counting only what lies within spheres about the atoms, which would miss much of it if it is s-like.", "No self-trapped electron was found. Held on and around one Sb (one with 1 In and 2 Sb neighbours), it costs 0.41 eV more than a free electron at the conduction-band bottom, and is on the verge of spreading out. So the trapping energy is given as 0. A large polaron, wider than the cell, isn't ruled out."]}, "run_times": {"this_property": ["Our DFT code, r²SCAN single point, 2 runs (6 atoms): 10 s (48 k-points) and 21 s (192 k-points) on 4 vCPUs (AMD EPYC).", "Our DFT code, r²SCAN single point with band energies, 3 runs (6 atoms, 48 k-points): from 8 s (bands at 17 k-points) to 13 s (bands at 91 k-points) on 4 vCPUs (AMD EPYC), summing to 30 s.", "Our DFT code, r²SCAN DFPT Γ-point phonons, permittivity and Born charges with their ground state (6 atoms, 80 k-points, 280-point k-mesh for the density and further k-points of its own for the field's response): 49 s on 16 vCPUs (AMD EPYC).", "pydefect, finite-size charge corrections, 2 runs: 2 to 4 s each on 4 vCPUs (AMD EPYC)."]}}